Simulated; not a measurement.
{"material": "amorphous SiO₂/largely crystalline HfO₂ with an oxide layer of 75% Al and 25% B", "family": "dipole layers between amorphous silica and largely crystalline hafnia", "design": {"dopant": "Al", "codopant": "B", "share": 25}, "added_cations_1e14_per_cm2": {"Al": 5.44, "B": 1.81}, "method": "Learned potentials made this structure. NEP89 quenched the two films, and PET-MAD relaxed them, and then, with every mass set to 25 u, melted the middle of the stack at 5000 K, held it at 3200 K for 4.5 ps, cooled it to 1400 K in 9 ps and then to 100 K, and relaxed it. r²SCAN at 500 eV (PAW, Γ point, dipole correction) then relaxed it for up to 12 steps, towards 0.12 eV/Å. Atoms tagged 0 stayed where the potentials put them, and those tagged 2 moved as one body. The undoped stacks' and crystalline oxides' values were calculated beforehand in the DFT code, with the same PAW files. A threshold shift is the vacuum step of a blank, which is the same stack with a layer of HfO₂, less this stack's.", "check_against_measurements": "This method missed its check: for six elements, differences between mean shifts were 0.32 V off, where 0.25 was allowed and predicting no change gives 0.44. That supports a large change's direction, and not its size. The other quantities are unchecked. Measured with Al alone, in other stacks: +40 mV for each 10¹⁴/cm² (Suarez-Segovia et al., IEEE Electron Device Letters), and +0.12 V for 0.56 nm of its oxide (Zheng et al., IEEE Transactions on Electron Devices, 2022). No measured shift was compared for B.", "limits": "There is no silicon channel, gate metal or fixed charge, and the layer was put at the interface by hand. The potentials have no explicit long-range electrostatics. PET-MAD's energies favour large dipoles more than r²SCAN's do, so it probably exaggerates differences between layers. The slab's free faces can set its gap. The melt's height is fixed by an assumed volume for each oxide, which the added thickness mostly repeats.", "note": "This is one small glass. Its step scatters from glass to glass by 0.6 to 1.2 V, depending on the layer, so only the mean of many is a prediction. A state's shares are as the DFT code divides it among the atoms, and another division would give other shares.", "zero_of_the_shifts": "The blank only adds HfO₂ to HfO₂, which should shift nothing, yet its vacuum step lies 0.26 ± 0.05 V from that of the stack with no layer, for an unknown cause. So the zero of these shifts is unsure by about that much, and those from the blank were mostly more negative than the measured ones.", "threshold_shift_of_all_cells_V": {"mean": 0.13, "standard_error": 0.077, "cells": 128, "mean_from_the_stack_with_no_layer": 0.394}, "r2SCAN": {"vacuum_step_hafnia_less_silica_eV": -0.555, "slab_gap_eV": 4.117, "highest_filled_state_shares": {"O": 0.95, "Si": 0.0, "Hf": 0.04, "B": 0.0, "Al": 0.0}, "lowest_empty_state_shares": {"O": 0.38, "Si": 0.01, "Hf": 0.6, "B": 0.0, "Al": 0.0}, "threshold_shift_V": -0.834, "largest_force_left_eV_per_angstrom": 0.088, "dopants": {"Al": {"effective_coordination_number": 4.03, "oxygen_bond_angstrom": 1.811, "share_of_its_oxygens_on_Si": 0.44, "share_of_its_oxygens_on_Hf": 0.56}, "B": {"effective_coordination_number": 2.99, "oxygen_bond_angstrom": 1.362, "share_of_its_oxygens_on_Si": 0.17, "share_of_its_oxygens_on_Hf": 0.5}}, "Si_O_Si_bridges": 41, "oxygens_on_one_Si": 14, "O_O_bonds": 0}, "structure_from_the_learned_potentials": {"cell_angstrom": [10.5, 10.5, 28.0], "elements": "O O O Si O O Si Si O O O O O O Si O O Si Si O O O Si O O Si Si Si Si O O O Si Si O O O O O O O O O Si O Si O O O O O O Si Si Si O Si O Si O Si O O Si O Si Si O O O O O O O Hf O O O Hf O O O Hf O O O O Hf Hf Hf O Hf Hf Hf O Hf Hf O Hf O Hf Hf O O O Hf Hf O O O O O Hf O O O Hf O O O Hf Hf O Hf O Hf Hf O O O O O O O O O Hf O O O O O O O B O O Al B O Al Al O Al O O Al O O O O Al O O", "tags": "00101011101100111000011000001111010101111000110011001100011111110000110021212221121112122211212111211121221221111212221222212111111222112222121211111111111111111111", "positions_angstrom": [[1.993, 1.491, 8.651], [4.124, 2.274, 7.254], [4.814, 5.904, 12.768], [9.264, 4.665, 5.73], [8.95, 0.563, 10.809], [5.684, 2.677, 5.223], [6.224, 10.326, 8.645], [2.495, 5.015, 10.105], [8.928, 2.789, 9.144], [8.797, 4.752, 7.285], [10.47, 0.787, 15.904], [1.962, 4.536, 11.558], [2.145, 7.383, 7.715], [10.11, 0.345, 8.407], [7.488, 5.771, 10.726], [6.411, 1.386, 14.782], [3.268, 3.716, 9.479], [0.971, 0.713, 7.644], [4.201, 2.12, 5.649], [4.209, 0.537, 5.287], [8.827, 8.846, 5.74], [6.902, 8.747, 12.326], [8.764, 1.164, 9.294], [0.707, 1.694, 6.361], [6.186, 9.282, 5.719], [2.077, 8.446, 6.482], [9.853, 7.606, 6.05], [4.667, 9.713, 6.107], [5.266, 1.381, 13.557], [7.031, 1.097, 9.312], [0.578, 6.687, 12.226], [7.298, 4.853, 9.361], [0.854, 7.152, 8.679], [1.184, 5.295, 12.753], [7.365, 2.613, 7.354], [6.175, 6.707, 10.582], [4.688, 10.034, 7.696], [4.409, 8.282, 11.71], [3.607, 6.162, 10.357], [0.496, 8.055, 9.969], [5.3, 0.281, 12.361], [10.065, 7.369, 7.676], [2.804, 2.816, 5.076], [7.881, 3.848, 8.272], [5.824, 9.503, 9.97], [10.135, 7.616, 11.278], [1.689, 9.894, 7.086], [1.978, 3.761, 7.353], [3.326, 8.335, 14.417], [8.832, 6.723, 10.816], [3.549, 8.567, 5.806], [7.71, 10.076, 7.743], [5.636, 9.38, 11.589], [0.182, 2.57, 13.596], [2.926, 2.761, 8.222], [8.186, 3.61, 5.057], [1.425, 3.113, 5.967], [8.475, 10.486, 13.621], [0.488, 9.785, 16.41], [6.063, 9.077, 15.14], [9.459, 0.071, 12.257], [0.043, 1.241, 12.669], [7.342, 4.858, 12.034], [4.754, 6.746, 11.315], [9.304, 6.249, 5.314], [7.235, 2.443, 5.732], [7.643, 9.903, 6.132], [7.726, 0.898, 5.441], [1.233, 5.669, 9.304], [0.001, 4.216, 13.163], [0.268, 4.088, 5.397], [0.856, 7.983, 5.498], [8.179, 4.751, 22.89], [9.305, 8.017, 19.372], [1.635, 2.998, 22.514], [8.56, 2.434, 17.084], [8.177, 1.252, 22.886], [0.163, 9.999, 21.129], [9.55, 8.248, 21.416], [4.118, 1.374, 19.27], [9.179, 1.306, 19.259], [0.161, 3.0, 21.127], [6.141, 9.359, 17.105], [1.612, 1.14, 18.918], [7.026, 4.393, 19.013], [2.886, 10.006, 20.931], [3.822, 8.469, 19.289], [1.635, 9.999, 22.517], [1.636, 6.498, 22.51], [6.886, 6.499, 22.518], [2.304, 5.506, 13.979], [2.463, 3.898, 15.537], [4.302, 8.251, 21.413], [2.882, 3.071, 18.807], [2.93, 8.251, 22.883], [8.536, 9.713, 18.79], [3.238, 6.597, 18.684], [7.074, 8.119, 18.325], [6.882, 2.998, 22.515], [4.422, 0.006, 16.922], [0.034, 1.758, 17.842], [7.872, 6.158, 18.766], [0.487, 1.25, 22.943], [2.566, 5.026, 17.234], [2.93, 4.748, 22.881], [9.549, 1.249, 21.415], [9.152, 4.742, 15.177], [5.738, 8.253, 22.943], [5.411, 2.998, 21.125], [4.027, 0.876, 14.595], [5.841, 2.747, 17.184], [8.072, 10.03, 16.624], [7.292, 2.461, 18.728], [2.888, 6.501, 20.927], [10.432, 9.964, 17.93], [5.414, 6.501, 21.128], [4.297, 1.248, 21.415], [0.488, 4.752, 22.94], [6.113, 5.748, 17.106], [8.137, 10.0, 20.932], [6.885, 9.999, 22.515], [9.547, 4.75, 21.416], [8.18, 8.249, 22.888], [0.355, 5.318, 17.821], [0.489, 8.246, 22.941], [3.059, 10.297, 18.696], [8.3, 1.143, 15.432], [9.564, 5.08, 19.314], [1.374, 6.936, 18.39], [0.331, 4.043, 16.124], [3.954, 4.75, 19.317], [8.136, 6.499, 20.932], [0.164, 6.499, 21.121], [5.737, 4.749, 22.94], [6.73, 0.406, 18.538], [2.931, 2.324, 16.884], [4.3, 4.749, 21.411], [5.736, 1.249, 22.941], [2.883, 2.995, 20.928], [2.928, 1.251, 22.891], [10.491, 8.568, 15.51], [8.133, 3.003, 20.931], [0.919, 3.48, 18.578], [5.416, 10.0, 21.122], [5.155, 6.53, 16.509], [10.258, 6.332, 14.776], [5.341, 2.851, 12.908], [6.097, 4.417, 13.166], [9.717, 7.579, 14.925], [7.031, 4.45, 14.767], [5.85, 4.253, 16.114], [3.558, 9.743, 15.361], [4.568, 7.576, 17.138], [4.559, 1.82, 16.209], [9.913, 9.013, 12.092], [4.702, 6.002, 15.34], [7.379, 8.964, 13.964], [8.453, 7.74, 14.518], [4.439, 3.483, 15.309], [1.63, 2.595, 14.256], [2.124, 9.798, 16.559], [3.715, 6.708, 14.081], [8.924, 5.697, 16.971], [9.264, 2.672, 14.437]]}, "structure_after_r2SCAN": {"cell_angstrom": [10.5, 10.5, 28.0], "elements": "O O O Si O O Si Si O O O O O O Si O O Si Si O O O Si O O Si Si Si Si O O O Si Si O O O O O O O O O Si O Si O O O O O O Si Si Si O Si O Si O Si O O Si O Si Si O O O O O O O Hf O O O Hf O O O Hf O O O O Hf Hf Hf O Hf Hf Hf O Hf Hf O Hf O Hf Hf O O O Hf Hf O O O O O Hf O O O Hf O O O Hf Hf O Hf O Hf Hf O O O O O O O O O Hf O O O O O O O B O O Al B O Al Al O Al O O Al O O O O Al O O", "tags": "00101011101100111000011000001111010101111000110011001100011111110000110021212221121112122211212111211121221221111212221222212111111222112222121211111111111111111111", "positions_angstrom": [[1.993, 1.491, 8.651], [4.124, 2.274, 7.254], [4.692, 5.866, 12.664], [9.264, 4.665, 5.73], [8.812, 0.419, 10.71], [5.684, 2.677, 5.223], [6.198, 10.325, 8.621], [2.42, 4.981, 10.05], [8.9, 2.762, 9.151], [8.797, 4.752, 7.285], [10.296, 0.707, 15.753], [1.859, 4.45, 11.465], [2.145, 7.383, 7.715], [10.11, 0.345, 8.407], [7.41, 5.763, 10.69], [6.24, 1.335, 14.638], [3.283, 3.723, 9.46], [0.971, 0.713, 7.644], [4.201, 2.12, 5.649], [4.209, 0.537, 5.287], [8.827, 8.846, 5.74], [6.803, 8.655, 12.239], [8.7, 1.129, 9.242], [0.707, 1.694, 6.361], [6.186, 9.282, 5.719], [2.077, 8.446, 6.482], [9.853, 7.606, 6.05], [4.667, 9.713, 6.107], [5.121, 1.341, 13.399], [6.942, 1.126, 9.262], [0.502, 6.609, 12.111], [7.252, 4.832, 9.337], [0.854, 7.152, 8.679], [1.054, 5.204, 12.645], [7.365, 2.613, 7.354], [6.069, 6.646, 10.499], [4.688, 10.034, 7.696], [4.314, 8.272, 11.576], [3.472, 6.176, 10.3], [0.479, 8.052, 9.956], [5.23, 0.247, 12.204], [10.065, 7.369, 7.676], [2.804, 2.816, 5.076], [7.881, 3.848, 8.272], [5.855, 9.425, 9.894], [10.063, 7.575, 11.214], [1.689, 9.894, 7.086], [1.978, 3.761, 7.353], [3.159, 8.236, 14.247], [8.749, 6.714, 10.737], [3.549, 8.567, 5.806], [7.71, 10.076, 7.743], [5.57, 9.325, 11.491], [0.011, 2.502, 13.451], [2.926, 2.761, 8.222], [8.186, 3.61, 5.057], [1.425, 3.113, 5.967], [8.321, 10.403, 13.518], [0.315, 9.688, 16.205], [5.869, 9.005, 14.972], [9.318, -0.022, 12.174], [-0.119, 1.172, 12.534], [7.255, 4.862, 12.007], [4.652, 6.727, 11.23], [9.304, 6.249, 5.314], [7.235, 2.443, 5.732], [7.643, 9.903, 6.132], [7.726, 0.898, 5.441], [1.163, 5.635, 9.242], [-0.156, 4.138, 12.995], [0.268, 4.088, 5.397], [0.856, 7.983, 5.498], [7.937, 4.543, 22.709], [9.088, 7.822, 19.177], [1.393, 2.79, 22.333], [8.385, 2.337, 16.948], [7.935, 1.044, 22.705], [-0.078, 9.791, 20.948], [9.308, 8.04, 21.234], [3.908, 1.152, 19.092], [8.98, 1.121, 19.088], [-0.08, 2.792, 20.946], [5.943, 9.25, 16.94], [1.411, 0.961, 18.739], [6.839, 4.245, 18.838], [2.645, 9.798, 20.75], [3.614, 8.287, 19.112], [1.394, 9.791, 22.335], [1.394, 6.29, 22.329], [6.645, 6.291, 22.337], [2.168, 5.405, 13.863], [2.294, 3.793, 15.394], [4.06, 8.043, 21.232], [2.696, 2.848, 18.657], [2.688, 8.043, 22.701], [8.352, 9.536, 18.598], [3.023, 6.422, 18.511], [6.89, 7.985, 18.123], [6.641, 2.79, 22.334], [4.228, -0.104, 16.734], [-0.161, 1.62, 17.704], [7.669, 6.021, 18.578], [0.245, 1.042, 22.761], [2.358, 4.977, 17.019], [2.688, 4.54, 22.7], [9.308, 1.041, 21.234], [8.988, 4.678, 14.997], [5.497, 8.045, 22.762], [5.17, 2.79, 20.944], [3.87, 0.79, 14.403], [5.644, 2.617, 17.042], [7.886, 9.936, 16.436], [7.094, 2.316, 18.58], [2.646, 6.293, 20.746], [10.244, 9.781, 17.722], [5.172, 6.293, 20.947], [4.055, 1.04, 21.234], [0.247, 4.544, 22.759], [5.922, 5.639, 16.996], [7.896, 9.792, 20.75], [6.643, 9.791, 22.334], [9.306, 4.542, 21.234], [7.938, 8.041, 22.707], [0.158, 5.19, 17.666], [0.247, 8.039, 22.76], [2.836, 10.093, 18.501], [8.119, 1.083, 15.305], [9.357, 4.89, 19.126], [1.165, 6.803, 18.276], [0.148, 3.965, 15.94], [3.716, 4.55, 19.13], [7.894, 6.291, 20.751], [-0.078, 6.291, 20.94], [5.496, 4.541, 22.758], [6.542, 0.255, 18.358], [2.756, 2.203, 16.709], [4.059, 4.541, 21.23], [5.494, 1.041, 22.76], [2.641, 2.787, 20.747], [2.687, 1.043, 22.71], [10.34, 8.512, 15.249], [7.892, 2.795, 20.75], [0.751, 3.33, 18.377], [5.174, 9.792, 20.941], [4.986, 6.43, 16.372], [10.128, 6.249, 14.586], [5.214, 2.812, 12.747], [5.96, 4.371, 13.067], [9.567, 7.483, 14.743], [6.863, 4.355, 14.669], [5.664, 4.138, 15.996], [3.405, 9.651, 15.172], [4.391, 7.49, 16.957], [4.384, 1.706, 16.036], [9.819, 8.936, 12.062], [4.55, 5.878, 15.207], [7.239, 8.874, 13.883], [8.269, 7.611, 14.424], [4.272, 3.375, 15.154], [1.466, 2.517, 14.088], [1.948, 9.691, 16.36], [3.558, 6.609, 13.974], [8.758, 5.612, 16.791], [9.089, 2.601, 14.278]]}, "run_times": ["melt and quench of 2 cells with the learned potential PET-MAD, 64 runs (164 atoms): 2,180 to 7,327 s each on 4 vCPUs (AMD EPYC, Intel Xeon).", "r²SCAN relaxation, 128 runs (164 atoms): 112 to 1,046 s each on 16 vCPUs (AMD EPYC, Intel Xeon).", "HSE06 single point, 4 runs (164 atoms): 366 to 703 s each on 16 vCPUs (AMD EPYC)."]}